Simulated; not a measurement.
{"formula": "Na4InRh3O8", "space_group": "R-3m", "property": "spin–orbit splittings at the band edges", "method": {"name": "r²SCAN with spin–orbit coupling", "program": "dft", "known_error": "In our tests on 11 semiconductors with no atom heavier than tellurium, r²SCAN's split-off energies were typically 5% under the measured ones (in Carrier and Wei, arXiv:cond-mat/0403409), while its gaps are usually too narrow, and its spin splittings have had only one test against measurement (Sakano et al., arXiv:1205.3005)."}, "notes": ["The bands, and so the gap, were made self-consistent with spin–orbit coupling, with no atom moved.", "The crystal has an inversion, which with time reversal keeps every level twofold, so no band's spins are split.", "Coordinates of k are in the reciprocal axes of the conventional cell.", "The remaining notes are on the crystal's structure and ground state.", "The gap of an oxide of Zn, Cd, In or tetravalent Sn in r²SCAN is often half the real one."], "structure": {"cell": {"a": 6.278, "c": 15.659}, "sites": [["Na", "3a", 0, 0, 0], ["Na", "9e", 0.5, 0, 0], ["In", "3b", 0, 0, 0.5], ["Rh", "9d", 0.5, 0, 0.5], ["O", "6c", 0, 0, 0.2319], ["O", "18h", 0.1608, 0.8392, 0.0972]], "relaxed_in": "r²SCAN", "starting_structure": "a calculated one from the Alexandria database"}, "values": {"r²SCAN_gap_without_the_coupling_eV": 1.69, "r²SCAN_gap_with_the_coupling_eV": 1.7, "valence_top_at": "zone-boundary point k = (0, 0.5, 1)", "conduction_bottom_at": "zone-boundary point k = (0, 0.5, 1)", "valence_spin_splitting_meV": 0, "valence_spin_splitting_coefficient_α_eV_Å": 0, "conduction_spin_splitting_meV": 0, "conduction_spin_splitting_coefficient_α_eV_Å": 0}, "ground_state": {"method": "r²SCAN", "program": "dft", "energy_above_hull_meV_per_atom": 15, "magnetic_order": "none"}, "notes_on_the_results": {"notes": ["Without the coupling, neither edge is a threefold level that lies clear of the other bands, so no split-off energy is given."]}, "run_times": {"this_property": ["r²SCAN+SOC single point with band energies (16 atoms, 4×4×4 k-mesh, with a search for the band edges over many further k-points): 11 s on 16 vCPUs (Intel Xeon)."]}}